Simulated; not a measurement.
{"formula": "V2IrPd", "space_group": "P4/mmm", "property": "altermagnetism and spin splitting", "method": {"name": "r²SCAN", "program": "dft", "known_error": "Its classing of a given order agreed with a second analysis for all 137 antiferromagnets in our tests, so it is as sure as the calculated order and structure."}, "notes": ["In the calculated order, spins are opposed in all of the V–V pairs at 2.73 Å and in none at 3.61 Å. The real crystal's pattern can be another.", "The values leave out spin–orbit coupling.", "The remaining notes are on the crystal's structure and ground state.", "r²SCAN can give a metal moments that are too large, or that the real one lacks, and can choose the wrong order."], "structure": {"cell": {"a": 2.728, "c": 7.507}, "sites": [["V", "2g", 0, 0, 0.2402], ["Ir", "1c", 0.5, 0.5, 0], ["Pd", "1d", 0.5, 0.5, 0.5]], "relaxed_in": "r²SCAN", "starting_structure": "a calculated one from the Alexandria database"}, "values": {"is_altermagnet": false, "largest_spin_moment_within_a_sphere_μB": 0.84}, "ground_state": {"method": "r²SCAN", "program": "dft", "energy_above_hull_meV_per_atom": 77, "magnetic_order": "antiferromagnetic"}, "notes_on_the_results": {"notes": ["It isn't an altermagnet, since a translation takes one spin's atoms to the other's, which makes the two spins' bands the same at every k-point. None of the orders that were searched is one."]}}